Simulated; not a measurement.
{"formula": "CsLiP2O6", "space_group": "Fdd2", "property": "spin–orbit splittings at the band edges", "method": {"name": "r²SCAN with spin–orbit coupling", "program": "dft", "known_error": "In our tests on 11 semiconductors with no atom heavier than tellurium, r²SCAN's split-off energies were typically 5% under the measured ones (in Carrier and Wei, arXiv:cond-mat/0403409), while its gaps are usually too narrow, and its spin splittings have had only one test against measurement (Sakano et al., arXiv:1205.3005)."}, "notes": ["The bands, and so the gap, were made self-consistent with spin–orbit coupling, with no atom moved.", "Coordinates of k are in the reciprocal axes of the conventional cell.", "The remaining notes are on the crystal's structure and ground state.", "The gap in r²SCAN is typically 20 to 30% too narrow, by our tests."], "structure": {"cell": {"a": 18.998, "b": 19.505, "c": 13.185}, "sites": [["Cs", "16b", 0.0014, 0.1281, 0], ["Cs", "16b", 0.1239, 0.2706, 0.7704], ["Li", "16b", 0.0199, 0.0942, 0.2793], ["Li", "16b", 0.1027, 0.0127, 0.8045], ["P", "16b", 0.0096, 0.3413, 0.0013], ["P", "16b", 0.0207, 0.387, 0.2182], ["P", "16b", 0.0792, 0.2469, 0.2548], ["P", "16b", 0.1194, 0.4738, 0.7213], ["O", "16b", 0.0113, 0.3881, 0.9128], ["O", "16b", 0.0199, 0.3059, 0.2408], ["O", "16b", 0.0276, 0.39, 0.0964], ["O", "16b", 0.0436, 0.1817, 0.2285], ["O", "16b", 0.0501, 0.0874, 0.7477], ["O", "16b", 0.0536, 0.2784, 0.003], ["O", "16b", 0.0626, 0.426, 0.6894], ["O", "16b", 0.0707, 0.1794, 0.529], ["O", "16b", 0.0847, 0.4201, 0.2603], ["O", "16b", 0.0877, 0.2539, 0.3761], ["O", "16b", 0.1015, 0.0332, 0.2871], ["O", "16b", 0.1041, 0.016, 0.9532]], "relaxed_in": "r²SCAN", "starting_structure": "a measured one from the Crystallography Open Database"}, "values": {"r²SCAN_gap_without_the_coupling_eV": 6.18, "r²SCAN_gap_with_the_coupling_eV": 6.18, "valence_top_at": "near k = (0.33, 0, 0)", "conduction_bottom_at": "Γ", "valence_spin_splitting_meV": 1, "conduction_spin_splitting_meV": 0, "conduction_spin_splitting_coefficient_α_eV_Å": "under 0.05"}, "ground_state": {"method": "r²SCAN", "program": "dft", "energy_above_hull_meV_per_atom": 0, "magnetic_order": "none"}, "notes_on_the_results": {"notes": ["Without the coupling, neither edge is a threefold level that lies clear of the other bands, so no split-off energy is given.", "Spins at the valence edge: the band's two branches lie within 1 meV of each other. The edge lies 0.110 Å⁻¹ from Γ, where time reversal makes them meet, and 3.8 meV higher than the band there. That is more than the splitting, so the edge has been moved by something else, and no linear coefficient describes it.", "Spins at the conduction edge: the band's two branches lie within 1 meV of each other. Near Γ they have no splitting that is linear in k, or one with a coefficient under 0.05 eV Å."]}, "run_times": {"this_property": ["r²SCAN+SOC single point with band energies (80 atoms, 2×2×2 k-mesh, with a search for the band edges over many further k-points): 7.2 min on 16 vCPUs (AMD EPYC)."]}}